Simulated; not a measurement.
{"formula": "HfNbSn", "space_group": "P4/nmm", "property": "electric field gradients and quadrupole couplings", "method": {"name": "r²SCAN", "program": "dft", "known_error": "In our tests on 74 crystals, 83 quadrupole couplings of various elements lay typically 10% from the measured ones, and within 25% four times in five, though small ones can be far off."}, "notes": ["The gradients are for atoms at rest. Vzz is the tensor's principal value of largest size. A coupling is the size of eQVzz/h, for the isotope's tabulated quadrupole moment Q (Stone, IAEA, INDC(NDS)-0833, 2021).", "Spin–orbit coupling is left out, which can move the gradients at and beside Hf and Sn. In our tests it moved some heavy elements' by next to nothing, and Bi's in Bi₂Se₃ by over half."], "caution": "Some of these results are doubtful; see the notes after them.", "values": {"sites": {"Hf": {"Vzz_1e21_V_per_m2": -13.8, "asymmetry": 0.0, "isotope": "177Hf", "quadrupole_coupling_size_MHz": 1125, "highest_NQR_line_MHz": 241}, "Nb": {"Vzz_1e21_V_per_m2": 2.13, "asymmetry": 0.0, "Vzz_axis": "along c", "isotope": "93Nb", "quadrupole_coupling_size_MHz": 16.5, "highest_NQR_line_MHz": 2.74}, "Sn": {"Vzz_1e21_V_per_m2": -4.19, "asymmetry": 0.0}}}, "structure": {"origin_choice": 2, "cell": {"a": 3.988, "c": 7.85}, "sites": [["Hf", "2c", 0.25, 0.25, 0.3624], ["Nb", "2a", 0.75, 0.25, 0], ["Sn", "2c", 0.25, 0.25, 0.733]], "relaxed_in": "r²SCAN", "starting_structure": "a guess, made by putting other elements into a structure that a learned potential had relaxed, and scaling its cell"}, "ground_state": {"method": "r²SCAN", "program": "dft", "energy_above_hull_meV_per_atom": 14, "magnetic_order": "none"}, "notes_on_the_results": {"notes": ["By Löwdin's projections, Nb's d orbitals hold 4.39 electrons, and dxy + dx²−y² − (dxz + dyz)/2 − dz² is +0.13, with z along the axis of Vzz. These counts move charge from anions to cations, so they compare only between sites with like neighbours, and to about 0.03 electron. A positive imbalance makes Vzz more positive, but uneven p orbitals, which aren't counted, often outweigh it.", "At Hf and Sn, a coarser mesh of k-points may change the gradient by up to a quarter, or by 0.04 × 10²¹ V/m² where it is small.", "The remaining notes are on the crystal's structure and ground state.", "The crystal lies 14 meV per atom above another structure of this formula, one from Alexandria in space group I4/mmm."]}, "run_times": {"this_property": ["r²SCAN single point with electric field gradients (6 atoms, 3,150 k-points): 12 s on 16 vCPUs (AMD EPYC).", "r²SCAN single point with electric field gradients (6 atoms, 1,452 k-points): 29 s on 4 vCPUs (Intel Xeon).", "r²SCAN single point (6 atoms, 810 k-points): 32 s on 4 vCPUs (Intel Xeon).", "Together these used 7.3 vCPU-minutes."]}}